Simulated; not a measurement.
{"formula": "Ca3LaSn2", "space_group": "Pmc2_1", "property": "Mössbauer parameters", "of": {"nucleus": "119Sn"}, "method": {"name": "r²SCAN", "program": "dft", "known_error": "In our tests its isomer shifts missed 27 measured ones by 0.12 mm/s on average, and its splittings were typically a quarter off, and too large for tin(II)."}, "notes": ["The parameters are for atoms at rest. Velocities are for the γ ray of 23.87 keV. The splitting has the sign of eQVzz, for the excited level's tabulated quadrupole moment Q of −132 mb (Stone, IAEA, INDC(NDS)-0833, 2021). A site's number counts its element's sites in the structure's order.", "The hyperfine field rests on the calculated magnetic order, leaves out its orbital and dipolar parts, and isn't given as a value. At Sb in Pd₂MnSb it was 15% too large (Phys. Rev. C 13, OSTI 7362589).", "The isomer shift is against CaSnO₃ or SnO₂, from the density at the nucleus by a straight line that is fitted to the measured shifts of 27 sites. How well it ranks similar crystals hasn't been tested.", "Spin–orbit coupling is left out, which can move the gradients at and beside Sn. In our tests it moved some heavy elements' by next to nothing, and Bi's in Bi₂Se₃ by over half.", "The gradients are those of the magnetic state, whose order, uneven filling of the orbitals or slight distortion can give a site a gradient or an asymmetry that the structure's symmetry forbids.", "The remaining notes are on the crystal's structure and ground state.", "r²SCAN can give a metal moments that are too large, or that the real one lacks, and can choose the wrong order."], "caution": "The crystal's structure or ground state is in some doubt; see the notes after the results.", "structure": {"cell": {"a": 4.925, "b": 9.94, "c": 8.02}, "sites": [["Ca", "2a", 0, 0.0731, 0], ["Ca", "2a", 0, 0.3103, 0.3912], ["Ca", "2b", 0.5, 0.183, 0.6793], ["La", "2b", 0.5, 0.4264, 0.0801], ["Sn", "2a", 0, 0.374, 0.7916], ["Sn", "2b", 0.5, 0.1273, 0.2753]], "relaxed_in": "r²SCAN", "starting_structure": "a calculated one from the Alexandria database"}, "values": {"sites": {"Sn1": {"isomer_shift_mm_per_s": 1.8, "quadrupole_splitting_mm_per_s": -0.37, "Vzz_1e21_V_per_m2": 4.07, "asymmetry": 0.73, "Vzz_axis": "at 22° to its shortest bond (to Ca)", "contact_hyperfine_field_T": null}, "Sn2": {"isomer_shift_mm_per_s": 1.85, "quadrupole_splitting_mm_per_s": -0.23, "Vzz_1e21_V_per_m2": 2.74, "asymmetry": 0.16, "Vzz_axis": "towards a neighbouring Ca", "contact_hyperfine_field_T": null}}, "mean_isomer_shift_mm_per_s": 1.82}, "ground_state": {"method": "r²SCAN", "program": "dft", "energy_above_hull_meV_per_atom": 27, "magnetic_order": "ferromagnetic"}, "notes_on_the_results": {"notes": ["At Sn1 the calculation gives a contact hyperfine field of zero.", "At Sn2 the calculation gives a contact hyperfine field of +5.1 T, counted as positive along the crystal's net spin moment.", "By Löwdin's projections, Sn1's valence shell holds 1.42 s and 3.53 p electrons, of which the p orbital along the axis of Vzz holds 1.19 electrons, and the two across it 1.17 each on average; Sn2's valence shell holds 1.45 s and 3.62 p electrons, of which the p orbital along the axis of Vzz holds 1.20 electrons, and the two across it 1.21 each on average. These counts move charge from anions to cations, so they compare only between sites with like neighbours, and to about 0.03 electron. In our tests an imbalance of under 0.2 electron followed the gradient poorly. In a few test crystals an s electron was worth about +3.6 mm/s of shift, and a p electron −0.4.", "The remaining notes are on the crystal's structure and ground state.", "The crystal's relaxation moved far from the starting structure."]}, "run_times": {"this_property": ["r²SCAN single point with electric field gradients, 2 runs (12 atoms, spin-polarised): 96 s (240 k-points) and 2.3 min (480 k-points) on 16 vCPUs (AMD EPYC).", "r²SCAN single point (12 atoms, 240 k-points, spin-polarised): 94 s on 16 vCPUs (AMD EPYC).", "Together these used 88 vCPU-minutes."]}}